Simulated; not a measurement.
{"formula": "NaLaMgTeO6", "space_group": "P2_1/m", "property": "electronic permittivity and Born charges", "method": {"name": "HSE06 perturbation theory, with the ions held, on the structure from r²SCAN", "program": "dft", "known_error": "In our tests of HSE06 on 19 crystals without moments, the electronic permittivity was typically 2% from the measured one, and at worst 35% too low."}, "notes": ["The indices and the reflectance, at normal incidence, hold well below the gap and above the vibrations, and the polarisability is by Clausius and Mossotti's relation. A single permittivity is a mean over directions, and the single index and the reflectance follow from the mean electronic permittivity. The principal indices are listed lowest first, and the birefringence is their spread.", "Tensors have x along a and y in the plane of a and b, and a Born tensor is that of the atom at its site's listed position, with a row for each direction of the field. An element's sites are numbered in the structure's order.", "The values leave out spin–orbit coupling.", "The remaining notes are on the crystal's structure and ground state.", "The gap in r²SCAN is typically 20 to 30% too narrow, by our tests."], "caution": "Some of these results are doubtful; see the notes after them.", "structure": {"cell": {"a": 5.569, "b": 5.542, "c": 7.86, "beta": 90.29}, "sites": [["Na", "2e", 0.2364, 0.25, 0.4993], ["La", "2e", 0.2451, 0.25, 0.0012], ["Mg", "2e", 0.7484, 0.25, 0.2682], ["Te", "2e", 0.7445, 0.25, 0.7434], ["O", "2e", 0.6695, 0.25, 0.5132], ["O", "2e", 0.8069, 0.25, 0.9931], ["O", "4f", 0.0162, 0.5051, 0.2662], ["O", "4f", 0.4951, 0.509, 0.2008]], "relaxed_in": "r²SCAN", "starting_structure": "a calculated one from the Materials Project"}, "values": {"electronic_permittivity": 3.45, "refractive_index": 1.86, "principal_refractive_indices": [1.822, 1.868, 1.88], "birefringence": 0.057, "reflectance_below_the_gap": 0.09, "electronic_polarisability_Å3_per_formula_unit": 13.0, "electronic_permittivity_tensor": [[3.53, 0, 0], [0, 3.49, 0], [0, 0, 3.32]], "born_charges_e": [{"site": "Na", "mean": 1.22, "tensor": [[1.14, 0, -0.04], [0, 1.15, 0], [0.02, 0, 1.37]]}, {"site": "La", "mean": 3.94, "tensor": [[4.46, 0, -0.09], [0, 4.2, 0], [0.06, 0, 3.16]]}, {"site": "Mg", "mean": 2.44, "tensor": [[2.44, 0, 0.14], [0, 2.4, 0], [-0.21, 0, 2.5]]}, {"site": "Te", "mean": 4.64, "tensor": [[4.64, 0, 0.09], [0, 4.62, 0], [0.03, 0, 4.68]]}, {"site": "O1", "mean": -1.89, "tensor": [[-1.39, 0, -0.08], [0, -1.34, 0], [-0.11, 0, -2.94]]}, {"site": "O2", "mean": -2.16, "tensor": [[-2.37, 0, -0.28], [0, -2.1, 0], [-0.15, 0, -2.02]]}, {"site": "O3", "mean": -1.98, "tensor": [[-2.1, -0.42, -0.03], [-0.5, -2.18, -0.03], [0.04, 0, -1.66]]}, {"site": "O4", "mean": -2.12, "tensor": [[-2.36, 0.22, 0.16], [0.18, -2.29, -0.19], [0.14, -0.1, -1.71]]}]}, "ground_state": {"method": "r²SCAN", "program": "dft", "energy_above_hull_meV_per_atom": 0, "magnetic_order": "none"}, "notes_on_the_results": {"notes": ["Those differ slightly, which adds to the error of any difference between the runs, and can by itself fail a check.", "The field's k-mesh was a little too coarse. So HSE06's response is corrected by two thirds of the change that r²SCAN shows from that mesh to a converged one, since HSE06's electronic permittivity changed by about that share in our tests. Uncorrected, the mean electronic permittivity is 3.43.", "The structure's stability wasn't tested in HSE06. In r²SCAN a vibration at Γ is imaginary, at 76i cm⁻¹."]}, "run_times": {"this_property": ["HSE06 single point (20 atoms, 12 k-points): 12 s on 16 vCPUs (AMD EPYC).", "HSE06 DFPT permittivity and Born charges with their ground state (20 atoms, 12 k-points): 5.2 min on 16 vCPUs (AMD EPYC).", "r²SCAN DFPT permittivity and Born charges with their ground state (20 atoms, 12 k-points): 40 s on 16 vCPUs (AMD EPYC).", "r²SCAN DFPT permittivity and Born charges with their ground state (20 atoms, 36 k-points, further k-points of its own for the field's response): 30 s on 16 vCPUs (AMD EPYC).", "Together these used 1.7 vCPU-hours."]}}